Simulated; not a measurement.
{"formula": "CaPtN", "space_group": "P4_2/mmc", "property": "plasma frequency and Fermi velocity", "method": {"name": "r²SCAN", "program": "The DFT code and BoltzTraP2 26.3.1", "known_error": "In our tests on 28 metals, its plasma frequencies missed the measured ones by 13% in the median and were mostly too high, most of all in the magnets Fe and FeSn, at 1.7 and 2.6 times the measured."}, "notes": ["BoltzTraP2 interpolated the bands from 1183 irreducible k-points. The sums over the Fermi surface are at 300 K, without spin–orbit coupling. The plasma frequency is Drude's, unscreened. All electrons are taken to have one mean free path λ, which isn't calculated. Correlations that make electrons heavier are left out."], "values": {"plasma_frequency_eV": 4.96, "rms_fermi_velocity_1e5_m_per_s": 7.35, "resistivity_times_mean_free_path_1e-16_ohm_m2": 14.9, "lowest_plasma_frequency_eV": 0.95, "highest_plasma_frequency_eV": 6.04, "resistivity_times_mean_free_path_along_best_axis_1e-16_ohm_m2": 10.1, "resistivity_times_mean_free_path_along_worst_axis_1e-16_ohm_m2": 330}, "structure": {"cell": {"a": 3.783, "c": 7.047}, "sites": [["Ca", "2e", 0, 0, 0.25], ["Pt", "2b", 0.5, 0.5, 0], ["N", "2c", 0, 0.5, 0]], "relaxed_in": "r²SCAN", "starting_structure": "a calculated one from the Alexandria database"}, "ground_state": {"method": "r²SCAN", "program": "dft", "energy_above_hull_meV_per_atom": 0, "magnetic_order": "none"}, "notes_on_the_results": {"notes": ["The plasma frequency is 6.04 eV in the ab plane and 0.95 along c, with a root mean square of 4.96. On their own k-mesh, these sums have 0.29 states per eV and atom at the Fermi level.", "The resistivity times λ is 10.1 × 10⁻¹⁶ Ω m² in the ab plane and 330 along c, with a harmonic mean of 14.9."]}, "run_times": {"this_property": ["r²SCAN single point with band energies, 5 runs (6 atoms, 432 k-points): from 12 s (bands at 84 k-points) to 24 s (bands at 320 k-points) on 4 vCPUs (AMD EPYC), summing to 98 s.", "r²SCAN single point with band energies, 2 runs (6 atoms, 432 k-points): 10 s (bands at 450 k-points) and 12 s (bands at 1,183 k-points) on 16 vCPUs (AMD EPYC).", "BoltzTraP2, band interpolation and Boltzmann transport, 4 runs (6 atoms, 4 bands): from 6 s (84 irreducible k-points) to 13 s (1,183 irreducible k-points) on 4 vCPUs (Intel Xeon), summing to 31 s.", "Together these used 14 vCPU-minutes."]}}